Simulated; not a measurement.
{"formula": "Y2CoSn6", "space_group": "Cmmm", "property": "electric field gradients and quadrupole couplings", "method": {"name": "r²SCAN", "program": "dft", "known_error": "In our tests on 74 crystals, 83 quadrupole couplings of various elements lay typically 10% from the measured ones, and within 25% four times in five, though small ones can be far off."}, "notes": ["The gradients are for atoms at rest. Vzz is the tensor's principal value of largest size. A coupling is the size of eQVzz/h, for the isotope's tabulated quadrupole moment Q (Stone, IAEA, INDC(NDS)-0833, 2021). A site's number counts its element's sites in the structure's order.", "Spin–orbit coupling is left out, which can move the gradients at and beside Sn. In our tests it moved some heavy elements' by next to nothing, and Bi's in Bi₂Se₃ by over half.", "The remaining notes are on the crystal's structure and ground state.", "r²SCAN puts the magnetic metals Cr, Fe and Co too low in energy beside many of their compounds, so one that has been made can seem unstable, most of all where that element is among its competing phases. r²SCAN puts grey tin, the reference for Sn, about 0.1 eV per atom too far below white tin, the metal (against the real difference in Mehl et al., arXiv:2010.07168). So a metal's formation energy can be about 0.1 eV too high for each Sn atom, as our fit to measured intermetallics also finds, with a wide scatter. That changes its energy above the hull only where elemental Sn is a competing phase."], "caution": "Some of these results are doubtful; see the notes after them.", "values": {"sites": {"Y": {"Vzz_1e21_V_per_m2": -0.98, "asymmetry": 0.45}, "Co": {"Vzz_1e21_V_per_m2": -1.08, "asymmetry": 0.36, "Vzz_axis": "along b", "isotope": "59Co", "quadrupole_coupling_size_MHz": 11.0, "highest_NQR_line_MHz": 2.33}, "Sn1": {"Vzz_1e21_V_per_m2": 12.7, "asymmetry": 0.41}, "Sn2": {"Vzz_1e21_V_per_m2": 13.4, "asymmetry": 0.3}, "Sn3": {"Vzz_1e21_V_per_m2": -15.8, "asymmetry": 0.79}}}, "structure": {"cell": {"a": 4.303, "b": 22.967, "c": 4.398}, "sites": [["Y", "4i", 0, 0.1755, 0], ["Co", "2c", 0.5, 0, 0.5], ["Sn", "4i", 0, 0.434, 0], ["Sn", "4j", 0, 0.067, 0.5], ["Sn", "4j", 0, 0.2933, 0.5]], "relaxed_in": "r²SCAN", "starting_structure": "a calculated one from the Open Quantum Materials Database"}, "ground_state": {"method": "r²SCAN", "program": "dft", "energy_above_hull_meV_per_atom": 15, "magnetic_order": "none"}, "notes_on_the_results": {"notes": ["At Co, a coarser mesh of k-points changes the gradient by 6%.", "By Löwdin's projections, Co's d orbitals hold 8.12 electrons, and dxy + dx²−y² − (dxz + dyz)/2 − dz² is −0.07, with z along the axis of Vzz. These counts move charge from anions to cations, so they compare only between sites with like neighbours, and to about 0.03 electron. A positive imbalance makes Vzz more positive, but uneven p orbitals, which aren't counted, often outweigh it.", "At Y, Sn1, Sn2 and Sn3, a coarser mesh of k-points may change the gradient by up to a quarter, or by 0.04 × 10²¹ V/m² where it is small."]}, "run_times": {"this_property": ["r²SCAN single point with electric field gradients, 2 runs (9 atoms): 16 s (880 k-points) and 32 s (1,980 k-points) on 16 vCPUs (AMD EPYC).", "r²SCAN single point (9 atoms, 480 k-points): 47 s on 4 vCPUs (AMD EPYC).", "Together these used 16 vCPU-minutes."]}}